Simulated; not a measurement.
{"formula": "Ca2Ni4PtAs3", "space_group": "P-4m2", "property": "optical response and colour of a metal", "method": {"name": "r²SCAN", "program": "dft", "known_error": "In our tests on 21 metals, its reflectance near 633 nm missed the measured one by 4 percentage points in the median, but by 19 to 28 in copper, TiN and AuAl₂, and in an earlier test by 38 in VN."}, "notes": ["The spectrum is that of independent particles, without local fields or spin–orbit coupling. The free electrons' damping isn't calculated, but taken as 0.1 eV. The transitions between bands are smeared by 0.1 eV, and their lifetimes, which would smooth peaks and dips, are left out.", "A reflectance is a flat surface's at normal incidence, and the colour is that of its mirror reflection in daylight. They and ε are means over polarisations. The film is free-standing and has that mean ε, and the sunlight is AM1.5G. The sphere is far smaller than the wavelength, and a value for a range is a mean over photon energy.", "The lowest plasmon is taken as the first energy at which ε₁ rises through zero with an ε₂ under 2, or under 5 if that zero is sharp. The strongest peak of energy loss can lie far higher. Over 8 eV ε₁ often grazes zero, so the plasmon can be many eV wide, and another zero could have counted. Its energy hasn't been tested against measurement."], "structure": {"cell": {"a": 4.064, "c": 9.776}, "sites": [["Ca", "2g", 0, 0.5, 0.2499], ["Ni", "1a", 0, 0, 0], ["Ni", "1b", 0.5, 0.5, 0], ["Ni", "2g", 0, 0.5, 0.6387], ["Pt", "1c", 0.5, 0.5, 0.5], ["As", "1d", 0, 0, 0.5], ["As", "2g", 0, 0.5, 0.8727]], "relaxed_in": "r²SCAN", "starting_structure": "a calculated one from the Alexandria database"}, "values": {"unscreened_plasma_energy_of_free_electrons_eV": 4.04, "least_unscreened_plasma_energy_over_polarisations_eV": 2.64, "polarisation_of_plasmon_and_onset": "across c", "lowest_plasmon_eV": 15.64, "interband_onset_eV": null, "reflectance_percent": {"450 nm": 50, "550 nm": 53, "633 nm": 58, "650 nm": 59}, "permittivity_at_633_nm": {"ε1": -5.6, "ε2": 15}, "interband_ε2": {"0.5 eV": 54, "0.75 eV": 23, "1 eV": 19, "1.25 eV": 27, "1.5 eV": 23, "2 eV": 14, "3 eV": 6.3, "5 eV": 7.2}, "plasmonic_quality_−ε1/ε2_at_633_nm": 0.38, "colour_CIELAB": {"L*": 78, "a*": 2, "b*": 5, "C*": 5}, "sunlight_absorbed_by_an_opaque_piece_percent": 41, "daylight_through_a_10_nm_film_percent": 34, "width_of_hyperbolic_range_eV": 0.0, "absorption_of_a_small_sphere_in_water_um2_per_um3": {"400 to 700 nm": 26, "700 to 1350 nm": 6.4}, "mean_interband_ε2_from_800_to_2500_nm": 26}, "ground_state": {"method": "r²SCAN", "program": "dft", "energy_above_hull_meV_per_atom": 83, "magnetic_order": "none"}, "notes_on_the_results": {"notes": ["The free electrons' plasma energy is 4.04 eV (4.6 across c and 2.6 along c). The plasmon is given for light polarised across c, where the crystal conducts best. That polarisation's ε₁ first rises through zero at 3.26 eV, but with an ε₂ of 6.4 that is too damped to count as a plasmon. The lowest zero that is sharp, or has little loss, is the plasmon at 15.64 eV.", "Up to 8 eV, the mean ε₂ of the transitions between bands has local peaks of 28 at 1.3 eV, 7.6 at 4.4 eV and 8.4 at 7.3 eV. For light polarised across c, the ε₂ of the transitions between bands is already over 1 at 0.3 eV, the lowest energy that is looked at, so no onset is given. A clear window, in which it stays under 1 just above the plasmon, is looked for only where the plasmon lies under 5 eV.", "At 633 nm, by axis, ε is −3.4 + 16i across c and −10 + 13i along c. Depending on the polarisation, it reflects 54% across c and 66% along c, a contrast of 11 points by the unrounded values.", "Between 0.5 and 5 eV, a small sphere of it in water absorbs with its most prominent peak at 3.04 eV, where its cross-section for each volume is 48 μm² per μm³ and ε is −0.40 + 4.2i for the polarisation that absorbs most. The sphere's plasmon needs ε₁ near −3.5 and a small ε₂.", "From 1.07 eV to 1.27 eV, ε₁ is negative for one polarisation and positive for another, and that is the widest of several such stretches. But to count as hyperbolic it has to be larger in size than ε₂ in both, and no such range is 0.05 eV wide. Within that stretch it comes nearest at 1.12 eV, where ε is −1.4 + 19i across c and 2.3 + 31i along c."]}, "run_times": {"this_property": ["r²SCAN single point with independent-particle optics (10 atoms, 384 k-points, 192-point k-mesh for the optics, 165 bands, k·p interpolation between the k-points): 2.3 min on 4 vCPUs (Intel Xeon)."]}}